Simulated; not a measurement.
{"property": "adsorption energy", "adsorbate": "pyridine", "adsorbate_name": "pyridine", "adsorbate_formula": "C5H5N", "surface": "bare α-MoO₃(010)", "series": ["Adsorption of aromatic rings on bare α-MoO₃(010), changing the ring", "Adsorption of pyridine on bare oxides, changing the oxide"], "definition": "The energy of the slab with one adsorbate, less those of the relaxed clean slab and the free adsorbate, so that a negative one means binding. It has no zero-point, thermal or spin–orbit term.", "method": "Plane-wave PAW DFT, with a dipole correction and Gaussian smearing of 0.01 eV, extrapolated to none. r²SCAN+rVV10 relaxed the slabs at a cutoff of 570 eV with a shifted 2×2 mesh. rev-vdW-DF2, RPBE-D3, HSE06-D3 and ωB97M-V are self-consistent single points on those structures, at 510 eV (570 for ωB97M-V). D3 is the dftd3 library's, with zero damping for RPBE and Becke–Johnson damping for HSE06. The free adsorbate is in a box, at Γ, relaxed from a conformer that the learned potential OrbMol chose. The DFT code's cutoffs are the middle of a smooth edge, and its single points have its search for lower electronic states. The slab's runs have no spin, and that with the adsorbate was tested for a magnetic state.", "slab": "The slab was cut from the bulk crystal, with one double layer of octahedra, of which the lower Mo and two in three of their O are held. Its cell has 54 O and 18 Mo, and one adsorbate on one side, which is 0.77 per nm².", "search": "The learned potential PET-MAD with D3 and another learned potential proposed poses from 240 starts and 64 further moves. DFT took a few steps in 10 trials, and went on to relax 4. The search was for the whole molecule, and didn't look for its reactions, whose products may lie much lower. Starts were put in contact, so a barrier may lie between the gas and a structure here.", "known_errors": "Against 25 measured energies of small molecules on bare MgO, TiO₂ and ZnO, r²SCAN+rVV10 passed our check. It missed them by 0.12 eV on average (20% of their mean), always binding too strongly, and changes between like cases by 0.08 eV (23%). The other methods' errors in the energies were 9% in rev-vdW-DF2, 17% in RPBE-D3, 24% in HSE06-D3 and 19% in ωB97M-V. In 76 adsorptions of molecules on silicon and, less often, its oxide and nitride, mostly weak ones, the mean differences from our values corrected to CCSD(T) were 8% (0.05 eV) for r²SCAN+rVV10, 10% for rev-vdW-DF2, 12% for ωB97M-V, 15% for RPBE-D3 and 17% for HSE06-D3. In 70 random cases, two searches that were at least as thorough as this one differed by over 0.05 eV in five (by up to 1.2 eV, or about 50%), and in a sixth only one of them found a minimum with the molecule whole. So a lower structure is missed in a few per cent or more. In 25 cases, 1.3 to 2 times the area moved the energy by 0.02 eV on average (1%), and 0.19 at most. In 27 cases on nine crystalline faces, a slab half as thick again moved it by 0.01 eV on average (1%) and 0.08 at most, but on rutile TiO₂(110) the thickness moved it by up to 0.3 eV (12%).", "notes": ["The face's indices are those of the setting Pbnm. The slab is one sheet, which is too thin for a step that removes Mo."], "adsorption_energy_eV": {"r²SCAN+rVV10": -0.35, "rev-vdW-DF2": -0.28, "RPBE-D3": -0.31, "HSE06-D3": -0.36, "ωB97M-V": -0.36}, "agreement": "The 5 functionals agree on the sign. They span 0.08 eV, or 23% of r²SCAN+rVV10's value.", "in_r²SCAN+rVV10": {"geometry": {"about": "A bond here is a distance within 0.4 Å of the sum of two covalent radii, or 0.3 Å with H.", "binding": "No atom of it is within bonding distance of the surface, and it has no ordinary hydrogen bond.", "pair_that_comes_nearest_to_a_bond_ang": {"adsorbate H to surface O": 2.56}, "height_of_its_lowest_N_over_the_outermost_O_ang": 1.48, "largest_move_in_the_slab_but_for_H_ang": {"O": 0.1}, "shortest_distance_to_its_periodic_images_ang": 6.74}, "parts_of_the_energy_eV": {"straining_the_slab": 0.02, "straining_the_adsorbate": 0.01, "joining_the_two_in_those_shapes": -0.38}, "rVV10's_term_within_the_whole_eV": -0.22, "bader_charges_e": {"net_on_the_adsorbate's_atoms": 0.04}, "dipole_of_the_free_adsorbate_debye": 2.27, "shift_of_the_vacuum_level_on_adsorption_eV": -0.7, "other_relaxed_structures": [{"binding": "No atom of it is within bonding distance of the surface, and it has no ordinary hydrogen bond.", "energy_from_the_same_zero_eV": -0.29}], "structure": {"about": "In Å, from the slab's nearest atom, with z along the outward normal.", "cell_ang": [[11.036, 0.0, 0.0], [0.0, 11.71, 0.0], [0.0, 0.0, 27.0]], "adsorbate": ["C 1.87 -2.17 4.26", "C 0.68 -2.13 3.54", "C 0.75 -2.04 2.16", "N 1.89 -2.01 1.47", "C 3.02 -2.05 2.17", "C 3.07 -2.13 3.55", "H 1.87 -2.24 5.34", "H -0.28 -2.16 4.04", "H -0.17 -2.01 1.58", "H 3.94 -2.01 1.60", "H 4.02 -2.16 4.06"], "nearest_atoms_of_the_slab": ["O 0.00 0.00 0.00", "O 3.81 -0.01 0.00", "O 0.01 -4.05 -0.02", "O 3.80 -4.05 -0.02", "O 0.05 -2.08 -1.83", "O 3.76 -2.08 -1.84", "Mo 0.06 -3.82 -1.67", "Mo 3.75 -3.82 -1.67", "Mo 0.06 0.09 -1.66", "Mo 3.75 0.09 -1.66"]}}, "orbital_levels_from_the_vacuum_eV": {"about": "A thin slab's edges differ from a thick crystal's, and may be those of either face. An empty level within 1.2 eV of the vacuum is left out.", "r²SCAN+rVV10": {"clean_slab_over_the_whole_zone": {"highest_filled": -8.9, "lowest_empty": -6.58}, "free_adsorbate": {"highest_filled": -6.22, "lowest_empty": -1.66}, "clean_slab_on_the_mesh": {"highest_filled": -9.01, "lowest_empty": -6.4}, "with_the_adsorbate_on_the_mesh": {"highest_filled": -6.29, "lowest_empty": -5.69, "shares_of_those_on_the_adsorbate": [0.97, 0.0]}}, "HSE06": {"clean_slab_over_the_whole_zone": {"highest_filled": -9.62, "lowest_empty": -6.35}, "free_adsorbate": {"highest_filled": -7.09, "lowest_empty": -1.31}, "clean_slab_on_the_mesh": {"highest_filled": -9.74, "lowest_empty": -6.15}, "with_the_adsorbate_on_the_mesh": {"highest_filled": -7.09, "lowest_empty": -5.48, "shares_of_those_on_the_adsorbate": [0.98, 0.0]}}}, "runs_below": "They are those on the slab with its adsorbate, and any that ran out of memory. The references' had like inputs, and are left out with their warnings. The first steps were stopped after six on purpose, which the DFT code can call a failure.", "run_times": ["relaxations with a learned potential, and not DFT (83 atoms): 33 s on one shared H100.", "search for poses with the learned potential PET-MAD-S 1.6.0 and D3 (83 atoms): 1,566 s on 16 vCPUs (AMD EPYC).", "r²SCAN+rVV10 first steps from several poses in the DFT code, 3 runs (83 atoms): 373 to 1,701 s each on 8 vCPUs (AMD EPYC, Intel Xeon).", "r²SCAN+rVV10 relaxation, 4 runs (83 atoms): 73 to 1,288 s each on 8 vCPUs (AMD EPYC, Intel Xeon).", "r²SCAN+rVV10 single point, 2 runs (83 atoms): 1,243 to 1,290 s each on 8 vCPUs (Intel Xeon).", "rev-vdW-DF2 and RPBE single points (83 atoms): 196 s on 8 vCPUs (Intel Xeon).", "HSE06 single point (83 atoms): 2,997 s on 8 vCPUs (Intel Xeon).", "run in the DFT code that needed more memory: 2,739 s on 8 vCPUs (Intel Xeon).", "ωB97M-V single point (83 atoms): 2,999 s on 16 vCPUs (Intel Xeon)."]}